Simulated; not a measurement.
{"formula": "CrSi2", "space_group": "Fddd", "property": "spin–orbit splittings at the band edges", "method": {"name": "r²SCAN with spin–orbit coupling", "program": "dft", "known_error": "In our tests on 11 semiconductors with no atom heavier than tellurium, r²SCAN's split-off energies were typically 5% under the measured ones (in Carrier and Wei, arXiv:cond-mat/0403409), while its gaps are usually too narrow, and its spin splittings have had only one test against measurement (Sakano et al., arXiv:1205.3005)."}, "notes": ["The bands, and so the gap, were made self-consistent with spin–orbit coupling, with no atom moved.", "The crystal has an inversion, which with time reversal keeps every level twofold, so no band's spins are split.", "Coordinates of k are in the reciprocal axes of the conventional cell.", "The remaining notes are on the crystal's structure and ground state.", "r²SCAN puts the magnetic metals Cr, Fe and Co too low in energy beside many of their compounds, so one that has been made can seem unstable, most of all where that element is among its competing phases.", "In an intermetallic compound, boride, carbide or silicide of a transition metal, the gap in r²SCAN can be too wide as well as too narrow."], "caution": "The crystal's structure or ground state is in some doubt; see the notes after the results.", "values": {"r²SCAN_gap_without_the_coupling_eV": 0.12, "r²SCAN_gap_with_the_coupling_eV": 0.12, "valence_top_at": "Γ", "conduction_bottom_at": "near k = (0.56, 0.01, 0.01)", "valence_spin_splitting_meV": 0, "valence_spin_splitting_coefficient_α_eV_Å": 0, "conduction_spin_splitting_meV": 0, "conduction_spin_splitting_coefficient_α_eV_Å": 0}, "measured": ["Measured on CrSi2 (hexagonal): band gap 0.35 eV (indirect, optical measurements).", "Measured on CrSi2 (C40, P6222): band gap 0.35 eV (thermal gap, resistivity and Hall effect).", "Measured on CrSi2 (phase not stated): band gap 0.3 eV (single crystal, thermal gap from resistivity slope, high-temperature resistivity)."], "structure": {"origin_choice": 2, "cell": {"a": 4.349, "b": 7.585, "c": 8.412}, "sites": [["Cr", "8a", 0.125, 0.125, 0.125], ["Si", "16f", 0.125, 0.4575, 0.125]], "relaxed_in": "r²SCAN", "starting_structure": "a calculated one from the Alexandria database"}, "ground_state": {"method": "r²SCAN", "program": "dft", "energy_above_hull_meV_per_atom": 63, "magnetic_order": "none"}, "notes_on_the_results": {"notes": ["Without the coupling, neither edge is a threefold level that lies clear of the other bands, so no split-off energy is given.", "The remaining notes are on the crystal's structure and ground state.", "The crystal lies 63 meV per atom above another structure of this formula, one from the Materials Project in space group I4/mmm.", "Another structure of this formula, a measured one (COD 1532201) in space group P6_422, lies 42 meV per atom below the crystal."]}, "run_times": {"this_property": ["r²SCAN+SOC single point with band energies (6 atoms, 6×6×6 k-mesh, with a search for the band edges over many further k-points): 6 s on 16 vCPUs (AMD EPYC)."]}}